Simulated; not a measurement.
{"formula": "MgGa4S7", "space_group": "Pmn2_1", "property": "band gap under pressure", "method": {"name": "r²SCAN, from cells of slightly less and more volume with the shape and atoms relaxed, at 0 K", "program": "dft", "known_error": "In our tests of r²SCAN on nine mostly stiff crystals without moments, the gap's dE/d ln V was on average 1.0 eV from the measured one and its dE/dP 7 meV per GPa, though a soft crystal's error per GPa can be many times that."}, "notes": ["The remaining notes are on the crystal's structure and ground state.", "The gap in r²SCAN is typically 20 to 30% too narrow, by our tests."], "caution": "Some of these results are doubtful; see the notes after them.", "structure": {"cell": {"a": 14.984, "b": 6.208, "c": 6.127}, "sites": [["Mg", "2a", 0, 0.0509, 0], ["Ga", "4b", 0.1203, 0.6382, 0.1337], ["Ga", "4b", 0.2461, 0.8497, 0.6443], ["S", "2a", 0, 0.7892, 0.2967], ["S", "4b", 0.1118, 0.757, 0.7839], ["S", "4b", 0.1168, 0.2844, 0.2194], ["S", "4b", 0.2479, 0.7963, 0.2663]], "relaxed_in": "r²SCAN", "starting_structure": "a guess, made by putting other elements into another crystal's structure, and relaxing or resizing it with learned potentials"}, "values": {"gap_slope_with_pressure_meV_per_GPa": 4.3, "gap_slope_with_log_volume_eV": -0.12, "least_direct_gap_slope_with_log_volume_eV": -0.25, "hydrostatic_bulk_modulus_GPa": 28.3}, "ground_state": {"method": "r²SCAN", "program": "dft", "energy_above_hull_meV_per_atom": 79, "band_gap_eV": 2.89, "magnetic_order": "none"}, "notes_on_the_results": {"notes": ["With 2% less and more volume (steps of 0.02 in ln V), and the shape and atoms relaxed, the pressure changes by +0.59 and −0.54 GPa, which is a bulk modulus of 28.3 GPa. Each 1% of volume changes a by 0.25%, b by 0.35% and c by 0.39%.", "The r²SCAN gap changes by +1 meV when squeezed and by −4 meV when stretched, so dE/d ln V is −0.12 eV and dE/dP is 4.3 meV per GPa. The two sides differ, so that slope is rough.", "The least direct gap changes by +3 meV when squeezed and by −7 meV when stretched, so its dE/d ln V is −0.25 eV and its dE/dP is 8.8 meV per GPa. The two sides differ, so that slope is rough.", "A slope of under 1 eV in the volume is within the method's error, so even its sign is unsure."]}, "run_times": {"this_property": ["r²SCAN relaxation in a fixed cell, 6 runs (24 atoms, 72 k-points): from 19 s (1 step) to 74 s (6 steps) on 16 vCPUs, summing to 4.7 min.", "r²SCAN single point with band energies, 3 runs (24 atoms, 18 k-points, bands at 27 k-points): 12 to 16 s each on 16 vCPUs (AMD EPYC), summing to 42 s.", "Together these used 86 vCPU-minutes."]}}